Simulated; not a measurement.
{"formula": "GeV2O6", "space_group": "P-1", "property": "magnetic ground state among collinear orders", "method": {"name": "r²SCAN", "program": "dft", "known_error": "On oxides and halides that come out as metals without a U in our tests, it told rightly whether a magnet has a net moment or is an antiferromagnet in 25 of 44, and gave moments to 32 of 38 that have no magnetic order. Its competing phases and elements may have used any of our builds. Put on one zero, their energies agreed within 0.13 meV per atom in nine of ten, but about one magnetic run in fifty ended in another state."}, "notes": ["The moments are spins alone, and a site's is that within a sphere whose radius is about 0.4 of its atom's shortest bond.", "A label such as O1 counts that element's sites, in the structure's order.", "The polarisation is averaged over about 0.1 eV.", "Without a U, r²SCAN can turn an insulating oxide or halide with moments into a metal.", "r²SCAN can give a metal moments that are too large, or that the real one lacks, and can choose the wrong order."], "caution": "Some of these results are doubtful; see the notes after them.", "structure": {"cell": {"a": 2.866, "b": 4.649, "c": 7.067, "alpha": 86.56, "beta": 80.38, "gamma": 88.67}, "sites": [["Ge", "1a", 0, 0, 0], ["V", "2i", 0.3303, 0.4641, 0.3146], ["O", "2i", 0.0685, 0.3144, 0.8115], ["O", "2i", 0.2276, 0.7057, 0.5481], ["O", "2i", 0.4409, 0.1712, 0.127]], "relaxed_in": "r²SCAN", "starting_structure": "a calculated one from the Alexandria database"}, "values": {"magnetic_order": "ferromagnetic", "kind_of_order_is_decided_in_this_method": false, "net_moment_μB_per_formula_unit": 2.0, "magnetisation_T": 0.25, "site_moments_μB": {"V": 0.8, "O1": -0.04}, "spin_polarisation_at_fermi_level_percent": 100, "whole_band_gap_of_the_insulating_spin_eV": 2.47, "list_of_orders": [{"order": "parallel spins", "energy_meV_per_magnetic_atom": 0}, {"order": "spins opposed in none of the V–V pairs at 2.87 Å, none at 2.99 Å, none at 4.38 Å and all at 4.65 Å", "energy_meV_per_magnetic_atom": 0.2}, {"order": "spins opposed in none of the V–V pairs at 2.87 Å, none at 2.99 Å, all at 4.38 Å and none at 4.65 Å", "energy_meV_per_magnetic_atom": 1.3}, {"order": "spins opposed in none of the V–V pairs at 2.87 Å, none at 2.99 Å, all at 4.38 Å and all at 4.65 Å", "energy_meV_per_magnetic_atom": 2.7}, {"order": "spins opposed in all of the V–V pairs at 2.87 Å, half at 2.99 Å, none at 4.38 Å and all at 4.65 Å", "energy_meV_per_magnetic_atom": 26}]}, "ground_state": {"method": "r²SCAN", "program": "dft", "energy_above_hull_meV_per_atom": 73}, "notes_on_the_results": {"notes": ["By their coarse meshes of k-points, the list's energies can be several meV off.", "The magnetic order is undecided, since the lowest states are too close to rank with confidence. One of them has opposed spins and no net moment, and the values are for another.", "This is the lowest state found from 18 collinear starts. The list's distances and energies, per V, are from rougher runs with fewer k-points, on the structure relaxed from parallel spins. With the full k-points, and relaxed only where that promised a gain, the best other state lies 0.2 meV per V higher. The list leaves out further states, from +13.5 up.", "It is a half-metal, with its gap in the minority spin."]}}